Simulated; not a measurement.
{"film": "amorphous In–Ga–Zn oxide (In:Ga:Zn = 2:1:1)", "defect": "a proton", "series": "Protons in whole cells of amorphous In–Ga–Zn oxides, from film to film", "method": "Plane-wave PAW DFT in our DFT code, at the one k-point (¼, ¼, ¼) and at the film's own fixed lattice. r²SCAN found the structures, with the middle of a smooth cutoff at 330 eV in the searches and then at 540 eV. HSE06, DD-PBE0 and HISS are single points at those structures, at 510 eV. DD-PBE0 has 1/ε∞ = 0.267 of exact exchange, by the film's calculated ε∞, and HISS is a double range-separated hybrid. An even number of electrons was relaxed without spin, and then tested for a lower magnetic state in r²SCAN, but not in the hybrids. \"HSE06, relaxed\" has each structure converged again in HSE06. The search alone was at the k-point (½, ½, ½). A site is named by the metals about its O in the perfect film. The proton was relaxed from three starts on every O, and from more on the lower ones, with no anneal of the film. The hydride was relaxed in holes throughout the cell, and again about the lowest. A minimum or a hop wasn't kept if its atoms that move over 0.5 Å are 20 or more, and form a chain across the cell, and so join their own images. A glass can relax for good when it's disturbed. So at low or limiting minima the defect was undone and the film relaxed, and any gain of over 0.05 eV was added back there, and at each minimum that is nearer to that film than to the first. That test can miss a gain, so a low site may still owe some of its depth to one. It can also find a gain that a form hadn't taken, which puts that form too high. At −1, H was also searched throughout the cell as a hydroxyl beside two electrons that metals trap, mostly by drawing two metals together as the O between them made way. That search was at (¼, ¼, ¼), and passed over any form whose undoing left the glass itself lower. Each such form has its own correction for images. It had no hops, so how fast it arises is unknown. The table's energies are r²SCAN single points at 540 eV on the search's structures. An O's lowest minimum may also be one that the search for hops came upon, and the low sites were searched hardest. The cell's lowest were relaxed again at 540 eV. A linear fit of ours, of the hybrids' energies to interatomic distances, then picked any further minima of charge +1 that a hybrid might put under the lowest, and up to three of those were converged too. One was passed over if it lay in another relaxed film, or if its own or a neighbour's undoing showed a gain in r²SCAN, or by that fit one of over half its depth in a hybrid. No value is the fit's. A formation energy has the Fermi level at the same method's conduction edge, with the atoms at rest, counts O from ½O₂ and H from ½H₂, and has Kumagai and Oba's correction for a charge's images, as the mean over the cell's converged structures at that charge. The level is the Fermi level at which the lowest forms that were found at the two charges tie, wherever they lie in the cell. It's counted from that edge, so one in the gap is negative. Lengths, charges and harmonic wavenumbers are r²SCAN's. In, Ga and Zn count as bonded to O within 2.65, 2.35 and 2.5 Å, and to H within 2.45, 2.2 and 2.25. A bond to O is broken or made if it passes that by 0.15 Å on both sides.", "film's_making": "The film is modelled by 8 cubic, periodic and stoichiometric cells of 171 atoms, with no surface and no hydrogen of their own. A learned potential cooled each from a melt, at 10 K/ps from 1,900 to 700 K, at no pressure. r²SCAN relaxed the cells to zero pressure, though a cube keeps a shear stress of about 1 GPa, and aged them: it put a vacancy (neutral, and +2) or a proton at each O, or a hydride beside each metal atom, relaxed, undid that and relaxed again, and kept any form that was over 0.04 eV lower with no O–O or metal–metal bond. A wider search can still find lower ones. A sputtered or ALD film isn't made so, and its structure may differ.", "known_errors": "In six cells of different compositions, r²SCAN's search for the proton went on with more starts at every O and about 70% more hops, which lowered the lowest site in one, by 0.06 eV. An anneal by a learned potential, of 32 ps at up to 900 K, then led to a deeper site in two, by 0.12 and 0.18 eV (9 and 15% of the long-range barrier), or in all six, by up to 0.5, if changes that span the cell count. None of those cells was of lowered density. Some of a site's depth in a hybrid may be a gain of the film's that r²SCAN lacks. The remaining tests were of defects at single sites in such films. Forms in five compositions were relaxed again in cells eight times as large, in r²SCAN at the lower cutoff and with no new search. Some bare vacancies then gave their electrons to the band, and fell by 0.4 to 1.5 eV (30% of r²SCAN's gap or more), so the small cell can hold forms that a film wouldn't. They were all three neutral ones whose filled level lay within 0.3 eV of the conduction edge, three of 13 from there to 0.7, and seven of nine at +1 within 0.6, but none of 13 deeper forms. With electrons kept at the defect, 39 levels moved by 0.05 eV (root mean square; 4% of that gap), and 81 formation energies by 0.06, but 20 others, in which more than five atoms move over 0.5 Å, by 0.18 (15%). At the same structures, 16 r²SCAN levels differed in VASP by 0.04 eV, and 40 formation energies by 0.07 (root mean squares; 3 and 5% of the gap). From each method's conduction edge, 29 levels lay on average 0.57 eV higher in r²SCAN than in the RPA with G₀W₀'s edge, and 0.40 higher in HSE06 (19 and 14% of G₀W₀'s gap). DD-PBE0's and HISS's differed from the RPA's by 2 and 5% of it (root mean squares), though their gaps are 17% wider. Those tests were made before the hydroxyl was searched at −1. With about twice the starts its energy stayed within 0.05 eV at 17 of 24 sites, fell at six, by up to 0.3 eV (about 25% of r²SCAN's gap), and rose at one, by 0.4. A site then also starts from the whole cell's other minima, which lowered about one in eight, by a median of 0.3 eV and up to 1.2. Others may be missed by as much. In cells eight times as large, 20 forms with two electrons trapped beside one H were relaxed again too. Five of the nine whose filled level lay over r²SCAN's conduction edge or within 0.3 eV of it gave them to the band, but none of 11 deeper ones. With their electrons kept, their levels moved by 0.05 eV (root mean square; 3% of r²SCAN's gap). With the hydroxyl, 13 r²SCAN levels differed in VASP by 0.02 eV (2% of the gap), and 11 lay on average 0.57 eV over the RPA's, HSE06's 0.36 over, DD-PBE0's 0.04 under and HISS's 0.06 over (19, 12, 1 and 2% of G₀W₀'s gap). The correction for images puts its whole charge at the H, which by a model of two point charges lowers its level by about 0.02 eV.", "lab_check": "We found no measured thermodynamic level or formation energy of this defect in an amorphous film, so those and their trends with composition are unchecked. r²SCAN and HSE06 make H a shallow donor in crystalline ZnO, In₂O₃ and β-Ga₂O₃, as H or muonium is observed to be, while DD-PBE0 and HISS put its (+1/−1) level 0.3 eV under β-Ga₂O₃'s conduction edge. In dense amorphous InGaZnO₄ each method makes the lowest H⁺ stabler than the lowest H⁻ up to the conduction edge, in all eight cells, and in HSE06 no neutral atom was stable at any of 58 sites, as measured carriers and muons imply. A hydroxyl beside two trapped electrons, which was searched after that check, is stabler than the cell's lowest H⁺ at the edge in one of them in DD-PBE0 and HISS, and in none in r²SCAN or HSE06. With no bar set, H⁻'s filled level there (at the 50 or so sites where it stood out from the valence band) was on average 27% shallower in HSE06 than a measured state that grows with H but may be OH's, and 3 to 6% deeper in HISS and DD-PBE0. Five of hydrogen's harmonic wavenumbers in crystalline ZnO and In₂O₃ were 5.3% from measured ones in r²SCAN (root mean square, with the stretches' anharmonicity taken out), which just misses our bar of 5%. HSE06's gap of amorphous InGaZnO₄ is 21% under measured ones, and DD-PBE0's and HISS's are 8 to 9% over.", "cell": {"name": "cell 7", "atoms": "In36 Ga18 Zn18 O99", "side_Å": 13.11, "film's_density_g/cm³": 6.1, "defects_per_cm³": "4e+20"}, "table_in_r²SCAN": {"columns": "the O and its metals; and at its lowest minimum, H's distances to that O and to the next in Å, the furthest move of an atom of the film in Å, and the energy. Energies are in eV, over the table's lowest.", "rows": ["72 In3Zn 0.970 2.10 0.7 0.90", "73 In2Ga 1.035 1.52 1.1 0.81", "74 GaZn2 0.970 2.44 0.2 0.56", "75 In3 0.969 2.68 0.2 1.09", "76 In4 0.989 1.96 0.9 1.25", "77 In3Ga 0.996 1.74 1.2 0.70", "78 In3Zn 0.982 2.08 1.8 0.22", "79 In2Zn 0.970 2.44 0.6 0.34", "80 InGaZn2 0.989 1.79 0.9 0.66", "81 In2Zn 0.969 2.29 1.3 0.54", "82 In3 0.972 2.60 0.3 0.69", "83 In2Ga2 1.012 1.57 0.4 0.79", "84 InZn2 1.003 1.61 0.5 0.47", "85 In3Ga 1.028 1.57 1.6 0.64", "86 In4 0.979 1.98 0.4 0.99", "87 In2Ga 0.992 1.89 0.3 0.85", "88 InGaZn 0.970 2.42 0.8 0.52", "89 In3 0.971 2.62 0.4 0.58", "90 InGa2 0.986 1.75 0.8 0.61", "91 In2Ga 0.997 1.70 1.1 0.63", "92 In4 0.987 2.01 1.0 1.22", "93 GaZn3 0.974 1.88 0.5 1.09", "94 In3Ga 1.015 1.53 0.3 1.08", "95 In2Ga 0.968 2.23 0.4 0.54", "96 In3 0.975 2.04 0.5 0.12", "97 InGaZn2 0.978 2.09 1.0 1.18", "98 In2GaZn 0.979 2.22 1.3 1.71", "99 In2Ga 0.988 1.77 0.3 0.92", "100 In3Zn 1.016 1.58 0.7 1.00", "101 In2Ga2 0.998 1.66 1.3 1.03", "102 In4 0.998 1.75 0.6 1.11", "103 In2GaZn 1.017 1.60 1.7 0.73", "104 In2GaZn 1.007 1.60 1.2 0.99", "105 In2GaZn 0.982 2.08 0.3 1.56", "106 In2Ga 1.008 1.67 0.3 0.69", "107 In3 0.974 2.10 0.4 0.49", "108 In2Ga 0.982 2.15 0.2 0.71", "109 In3 0.968 2.66 0.3 0.53", "110 InGaZn 1.028 1.50 1.0 0.23", "111 In3Zn 0.980 2.02 0.5 0.99", "112 In2Zn2 0.972 2.20 1.3 1.30", "113 InGa2Zn 0.997 1.74 0.6 1.21", "114 In2Zn 0.988 1.92 0.8 0.48", "115 In2Ga 0.972 2.35 0.2 1.09", "116 InZn3 0.989 1.85 0.6 0.65", "117 InGaZn 0.990 1.73 0.2 0.78", "118 In4 0.974 2.27 0.8 1.06", "119 In2GaZn 0.978 2.27 0.5 1.21", "121 InGa2 0.983 1.80 0.8 0.22", "122 In2GaZn 1.004 1.63 0.3 1.14", "123 InGaZn 1.034 1.51 0.3 0.68", "124 In3 1.029 1.52 1.5 0.29", "125 In3Zn 0.995 1.81 0.7 1.22", "126 In2Ga 0.997 1.74 0.4 0.91", "127 In2Zn 0.972 2.31 0.3 0.36", "128 In2Zn 0.976 2.36 0.4 0.88", "129 In2Ga 0.979 2.00 0.6 0.27", "130 In2Ga 0.985 1.82 1.4 0.23", "131 In4 0.988 1.68 0.9 1.11", "132 InGaZn 0.968 2.67 0.2 0.87", "133 In2GaZn 0.988 2.01 0.7 0.49", "134 In2Ga 0.976 2.43 0.3 0.90", "135 In2Ga 1.043 1.48 1.1 0.66", "136 InZn3 0.989 1.77 1.0 0.51", "138 GaZn2 0.976 2.56 0.2 1.01", "139 Ga2Zn2 1.035 1.52 0.9 1.27", "140 InGaZn2 0.976 2.18 0.6 0.87", "141 InGaZn 1.041 1.55 0.6 1.44", "142 In4 0.975 2.07 1.4 0.37", "143 InGa2Zn 0.971 2.15 0.5 1.02", "144 In2Ga 0.974 2.61 0.3 0.75", "145 In2Ga 1.020 1.54 1.2 0.51", "146 In2Zn2 0.969 2.43 1.5 0.86", "147 In2Ga 0.971 2.48 0.6 1.22", "148 In3Zn 0.972 2.43 0.6 1.11", "149 In3Zn 0.983 1.94 1.0 0.36", "150 In2Ga 1.016 1.56 1.1 0.91", "151 Ga2Zn 1.004 1.73 0.5 1.38", "152 InGa2 0.973 2.22 1.2 0.37", "153 InGaZn 0.978 1.89 1.0 0.67", "154 In3 0.978 2.17 0.4 0.51", "155 In3Zn 0.994 1.66 0.9 0.63", "156 Ga2Zn 0.978 1.97 1.2 0.70", "157 InGaZn 0.985 1.88 1.9 0.68", "158 InGaZn2 0.998 1.65 0.7 0.00", "159 InGa2Zn 0.999 1.82 0.6 1.25", "160 Ga2Zn 1.009 1.61 0.6 0.47", "161 InZn2 0.981 2.12 0.7 0.39", "162 In3Zn 0.968 2.24 1.0 0.94", "163 InGaZn 0.977 2.12 0.2 0.63", "165 In2Ga 1.022 1.62 0.3 0.80", "166 In2Zn 0.989 1.71 0.6 0.74", "167 In3Ga 0.989 1.83 0.7 1.38", "168 GaZn2 1.015 1.70 0.6 0.63", "169 Ga3 0.981 2.00 1.3 0.20", "170 In2GaZn 1.015 1.55 0.5 0.38"], "mean_eV": 0.78, "standard_deviation_eV": 0.35, "mean_by_metals_eV": {"InGa2": "0.40 at 3 sites", "In3": "0.54 at 8 sites", "In2Zn": "0.56 at 6 sites", "InGaZn2": "0.68 at 4 sites", "InGaZn": "0.72 at 9 sites", "GaZn2": "0.73 at 3 sites", "In2Ga": "0.74 at 18 sites", "In3Zn": "0.82 at 9 sites", "Ga2Zn": "0.85 at 3 sites", "In3Ga": "0.95 at 4 sites", "In4": "1.02 at 7 sites", "In2GaZn": "1.03 at 8 sites", "InGa2Zn": "1.16 at 3 sites"}}, "O_on_which_no_minimum_was_kept": {"In3Zn": 2, "InGaZn": 1}, "cell's_gap_eV": {"r²SCAN": 1.35, "HSE06": 2.47, "DD-PBE0": 3.33, "HISS": 3.39, "HSE06, relaxed": 2.51}, "lowest_at_charge_+1": [{"site": "O 158 (InGaZn2)", "its_metals_in_the_perfect_film_(and_how_many_O_each_has)": "Ga at 1.97 Å (4 O), Zn at 1.97 Å (4 O), In at 2.08 Å (4 O), Zn at 2.25 Å (4 O)", "hydrogen_is": "a hydroxyl", "hydrogen": [{"nearest_O_Å": 0.997, "next_O_Å": 1.65, "between_those_O_Å": 2.64, "nearest_O's_metals": "Zn at 1.99 Å (4 O), In at 2.10 Å (4 O), Zn at 2.32 Å (5 O)", "Bader_charge_e": 0.61}], "H's_wavenumbers_cm⁻¹": [3051, 1156, 1015], "film's_change": {"furthest_move": "Ga by 0.73 Å", "move_over_0.5_Å": "1 Ga, 1 In and 1 O", "bonds_broken": "1 Ga–O", "bonds_made": "1 In–O, 1 Ga–O and 1 Zn–O"}, "atoms_within_3.5_Å_xyz": "H 0.00 0.00 0.00; O 0.42 0.12 -0.90; O -0.80 -0.05 1.44; Ga -2.41 0.34 0.59; Zn -0.73 1.27 -2.04; Zn 1.21 2.23 -0.31; In 0.78 -1.74 -1.81; In -0.12 -2.07 1.76; O 1.89 1.63 1.37; O -2.33 1.46 -0.86; O -0.31 -2.86 -0.44; O 1.87 -1.53 1.66; O -0.46 2.81 0.77; In 0.14 1.70 2.52; Ga 2.71 0.07 1.60; O 0.78 2.53 -2.15; O -3.19 -1.31 0.31", "formation_energy_eV": {"r²SCAN": -1.37, "HSE06": -1.18, "DD-PBE0": -0.82, "HISS": -0.8, "HSE06, relaxed": -1.15}}, {"site": "O 96 (In3)", "its_metals_in_the_perfect_film_(and_how_many_O_each_has)": "In at 2.13 Å (5 O), In at 2.15 Å (6 O), In at 2.28 Å (6 O)", "hydrogen_is": "a hydroxyl", "hydrogen": [{"nearest_O_Å": 0.975, "next_O_Å": 2.05, "between_those_O_Å": 2.98, "nearest_O's_metals": "In at 2.24 Å (6 O), In at 2.30 Å (6 O)", "Bader_charge_e": 0.57}], "H's_wavenumbers_cm⁻¹": [3548, 964, 717], "film's_change": {"furthest_move": "O by 0.53 Å", "move_over_0.5_Å": "1 O", "bonds_broken": "1 In–O", "bonds_made": "1 Zn–O"}, "atoms_within_3.5_Å_xyz": "H 0.00 0.00 0.00; O -0.01 -0.65 -0.73; O 0.61 1.01 1.67; In 0.37 2.54 0.31; In -0.48 -2.20 1.41; In 1.93 -0.06 -1.82; In -2.04 -0.88 -1.65; O -1.28 2.26 -0.95; O -1.57 -0.69 2.23; O 1.52 1.98 -1.50; O 2.94 -0.41 0.17; Ga -1.13 1.03 2.76; O -2.33 -2.30 0.02; In 2.34 0.02 2.29; O 1.59 -1.96 2.13; O 0.59 -3.38 0.05", "formation_energy_eV": {"r²SCAN": -1.25, "HSE06": -1.03, "DD-PBE0": -0.66, "HISS": -0.64, "HSE06, relaxed": -1.02}, "notes": ["Converging it again in HSE06 moved an atom by 0.5 Å, to the same structure as another site, so the two count once in relaxed HSE06."]}, {"site": "O 169 (Ga3)", "its_metals_in_the_perfect_film_(and_how_many_O_each_has)": "Ga at 1.86 Å (4 O), Ga at 1.95 Å (5 O), Ga at 1.97 Å (4 O)", "hydrogen_is": "a hydroxyl", "hydrogen": [{"nearest_O_Å": 0.981, "next_O_Å": 2.0, "between_those_O_Å": 2.93, "nearest_O's_metals": "Ga at 1.88 Å (4 O), Ga at 1.92 Å (5 O)", "Bader_charge_e": 0.63}], "H's_wavenumbers_cm⁻¹": [3420, 1071, 652], "film's_change": {"furthest_move": "Ga by 1.27 Å", "move_over_0.5_Å": "1 Ga and 1 O", "bonds_broken": "1 Ga–O", "bonds_made": "1 Ga–O"}, "atoms_within_3.5_Å_xyz": "H 0.00 0.00 0.00; O -0.36 -0.48 0.77; O 0.20 1.50 -1.31; Ga -1.98 0.23 1.42; Ga 0.40 -2.13 1.39; Ga -1.10 0.88 -2.41; O -1.84 1.95 0.98; O 0.17 -2.91 -0.35; In -0.29 3.06 0.02; O -1.17 -1.00 -2.68; Zn 3.03 -0.40 0.51; O 2.86 1.22 -0.41; O 2.22 -2.10 1.06; Ga -0.77 -2.68 -1.85; O 1.85 -0.23 -2.78; O -0.37 1.10 3.23; Ga 2.34 1.42 -2.12", "formation_energy_eV": {"r²SCAN": -1.17, "HSE06": -1.04, "DD-PBE0": -0.7, "HISS": -0.82, "HSE06, relaxed": -0.99}}], "lowest_H⁻_at_charge_−1,_from_171_starts": [{"hydrogen_is": "H on metal", "hydrogen": [{"nearest_O_Å": 2.732, "its_metals": "In at 1.95 Å (5 O), In at 1.95 Å (5 O)", "Bader_charge_e": -0.48}], "H's_wavenumbers_cm⁻¹": [1418, 753, 598], "film's_change": {"furthest_move": "O by 2.12 Å", "move_over_0.5_Å": "4 O, 2 Zn, 1 Ga and 1 In", "bonds_broken": "3 In–O, 1 Ga–O and 3 Zn–O", "bonds_made": "4 In–O, 1 Ga–O and 3 Zn–O"}, "atoms_within_3.5_Å_xyz": "H 0.00 0.00 0.00; In 0.22 1.54 -1.18; In -0.05 -1.92 0.35; O 0.86 -0.20 -2.59; O 0.30 2.61 0.90; O 1.78 -2.11 -0.60; O -1.96 -1.68 1.16; O -1.82 1.82 -1.18; O 0.76 -1.83 2.34; O -1.54 -2.21 -1.47; O 2.19 2.12 -0.88; Zn -0.87 -1.19 -2.94; Zn -3.04 1.41 0.43; Ga 2.32 -1.24 -2.12; In -0.65 2.04 2.68; Ga -2.99 -1.68 -0.40", "formation_energy_eV": {"r²SCAN": 0.65, "HSE06": 0.63, "DD-PBE0": 0.26, "HISS": 0.41, "HSE06, relaxed": 0.6}}, {"hydrogen_is": "H on metal", "hydrogen": [{"nearest_O_Å": 2.703, "its_metals": "In at 1.84 Å (4 O), In at 1.96 Å (5 O)", "Bader_charge_e": -0.47}], "H's_wavenumbers_cm⁻¹": [1646, 730, 545], "film's_change": {"furthest_move": "O by 2.14 Å", "move_over_0.5_Å": "4 O, 2 Zn and 1 In", "bonds_broken": "3 In–O and 2 Zn–O", "bonds_made": "4 In–O and 3 Zn–O"}, "atoms_within_3.5_Å_xyz": "H 0.00 0.00 0.00; In 0.27 1.46 -1.09; In -0.02 -1.95 0.20; O -1.92 -1.63 0.99; O 0.42 2.68 0.77; O 1.81 -2.03 -0.77; O 0.91 -0.11 -2.70; O -1.72 1.90 -1.33; O 0.82 -1.76 2.16; O -1.48 -2.13 -1.65; O 2.23 2.07 -1.09; Zn -2.98 1.47 0.27; In -0.53 2.10 2.53; Ga -2.95 -1.62 -0.58; Zn -0.82 -1.10 -3.12; Ga 2.38 -1.17 -2.29", "formation_energy_eV": {"r²SCAN": 0.66, "HSE06": 0.61, "DD-PBE0": 0.24, "HISS": 0.38, "HSE06, relaxed": 0.57}}], "level_(+1/−1)_with_H⁻_alone_at_−1,_from_the_conduction_edge_eV": {"r²SCAN": 1.01, "HSE06": 0.89, "DD-PBE0": 0.53, "HISS": 0.6, "HSE06, relaxed": 0.86}, "methods_agree_on_its_sign": true, "lowest_hydroxyls_beside_two_trapped_electrons_at_charge_−1,_from_392_starts": [{"hydrogen_is": "a hydroxyl", "hydrogen": [{"nearest_O_Å": 0.981, "next_O_Å": 2.1, "between_those_O_Å": 3.07, "nearest_O's_metals": "Zn at 2.04 Å (4 O), In at 2.19 Å (5 O), In at 2.48 Å (6 O)", "Bader_charge_e": 0.61}], "trapped_electrons": {"of_the_highest_filled_level": "In with 4 O has 24% (and gains 0.69 e), In with 5 O has 15% (and gains 0.41 e)", "closest_of_those_metals": "In–In at 2.89 Å, against 3.56 in the perfect film"}, "H's_wavenumbers_cm⁻¹": [3452, 1021, 781], "film's_change": {"furthest_move": "O by 2.01 Å", "move_over_0.5_Å": "4 O, 3 In, 1 Zn and 1 Ga", "bonds_broken": "4 In–O, 1 Ga–O and 2 Zn–O", "bonds_made": "5 In–O, 2 Ga–O and 3 Zn–O"}, "atoms_within_3.5_Å_xyz": "H 0.00 0.00 0.00; O 0.17 0.88 -0.40; O -0.11 -1.80 1.09; Zn -0.34 1.09 -2.36; O 0.71 -2.04 -1.52; O -1.82 0.04 1.94; O 2.03 0.17 1.76; In 2.15 1.61 0.21; In 1.95 -1.91 1.22; In -0.92 2.98 0.36; In -3.00 -0.78 0.47; In 0.54 0.81 3.09; Zn -1.14 -1.68 2.70; O -1.23 -0.49 -3.13; In -0.38 -3.41 -0.31; O -1.28 2.70 -1.74", "formation_energy_eV": {"r²SCAN": -0.1, "HSE06": -0.17, "DD-PBE0": -0.51, "HISS": -0.18, "HSE06, relaxed": -0.21}, "notes": ["The film doesn't go back once this form is undone, but in r²SCAN stays 0.80 eV over where it began, which could hide a gain of its own."]}, {"hydrogen_is": "a hydroxyl", "hydrogen": [{"nearest_O_Å": 0.981, "next_O_Å": 2.04, "between_those_O_Å": 3.0, "nearest_O's_metals": "In at 2.16 Å (5 O), In at 2.25 Å (5 O), In at 2.35 Å (4 O)", "Bader_charge_e": 0.6}], "trapped_electrons": {"of_the_highest_filled_level": "In with 4 O has 17% (and gains 0.61 e), Ga with 3 O has 15% (and gains 0.55 e)", "closest_of_those_metals": "In–Ga at 2.74 Å, against 3.39 in the perfect film"}, "H's_wavenumbers_cm⁻¹": [3450, 1046, 830], "film's_change": {"furthest_move": "O by 2.36 Å", "move_over_0.5_Å": "6 O, 2 Zn and 1 In", "bonds_broken": "4 In–O, 1 Ga–O and 2 Zn–O", "bonds_made": "6 In–O, 3 Ga–O and 2 Zn–O"}, "atoms_within_3.5_Å_xyz": "H 0.00 0.00 0.00; O 0.97 -0.12 0.04; O -2.02 -0.12 0.25; O 0.05 1.56 1.97; In 1.63 1.88 0.49; In 1.26 -1.67 1.65; Zn -1.78 -2.02 0.34; O -1.18 0.99 -2.27; O -0.87 -1.68 2.01; In 1.63 -1.48 -1.76; Ga -2.57 1.05 -1.02; In -1.78 0.35 2.37; O 1.68 -2.75 -0.08; Ga -0.47 -0.55 -3.25; O 1.43 2.65 -1.50", "formation_energy_eV": {"r²SCAN": 0.06, "HSE06": -0.09, "DD-PBE0": -0.45, "HISS": -0.28, "HSE06, relaxed": -0.09}, "notes": ["The film doesn't go back once this form is undone, but in r²SCAN stays 0.76 eV over where it began, which could hide a gain of its own."]}], "that_level_with_the_lower_of_H⁻_and_a_hydroxyl_beside_two_trapped_electrons_eV": {"r²SCAN": 0.64, "HSE06": 0.51, "DD-PBE0": 0.16, "HISS": 0.27, "HSE06, relaxed": 0.47}, "methods_agree_on_that_one's_sign": true, "notes": ["The defect was undone at 55 minima of charge +1, and the film gained under 0.05 eV at each."], "run_times": ["rough r²SCAN relaxations of a search, in our DFT code, 52 runs (171 to 172 atoms): 77 to 905 s each on 8 vCPUs (AMD EPYC, Intel Xeon).", "rough r²SCAN relaxations of a search, in our DFT code, 27 runs (172 atoms): 24 to 64 s each on one H200.", "r²SCAN single points at the search's sites, with the search for lower states, in our DFT code, 4 runs (172 atoms): 89 to 106 s each on one H200.", "r²SCAN single points at the search's sites, with the search for lower states, in our DFT code (172 atoms): 13 s on one H100.", "rough r²SCAN relaxations of a search, in our DFT code (172 atoms): 39 s on one H100.", "r²SCAN relaxation and single point, in our DFT code, 9 runs (171 to 172 atoms): 12 to 19 s each on one H200.", "single points in HSE06, DD-PBE0, HISS, with the search for lower states, in our DFT code, 20 runs (171 to 172 atoms): 38 to 60 s each on one H200.", "HSE06 relaxation and single point, in our DFT code, 9 runs (171 to 172 atoms): 21 to 31 s each on one H200.", "single points in r²SCAN, HSE06, DD-PBE0, HISS, with the search for lower states, in our DFT code (171 atoms): 121 s on one H200.", "single points in HSE06, with the search for lower states, in our DFT code (171 atoms): 41 s on one H200.", "the whole cell's rough r²SCAN force constants, by finite differences, in our DFT code, 17 runs (172 atoms): 123 to 188 s each on one H200.", "r²SCAN saddle search and single point, in our DFT code, 11 runs (172 atoms): 13 to 25 s each on one H200.", "HSE06 saddle search and single point, in our DFT code, 10 runs (172 atoms): 28 to 38 s each on one H200.", "HSE06 saddle search and single point, in our DFT code, 7 runs (172 atoms): 32 to 36 s each on one H100.", "the molecule H₂ in each method, in our DFT code (2 atoms): 179 s on 8 vCPUs (AMD EPYC).", "r²SCAN relaxation and single point, in our DFT code, 5 runs (171 to 172 atoms): 163 to 366 s each on 8 vCPUs (AMD EPYC, Intel Xeon).", "single points in HSE06, DD-PBE0, HISS, with the search for lower states, in our DFT code, 7 runs (172 atoms): 41 to 62 s each on one H100.", "HSE06 relaxation and single point, in our DFT code (172 atoms): 26 s on one H100.", "r²SCAN saddle search and single point, in our DFT code, 6 runs (172 atoms): 218 to 327 s each on 8 vCPUs (AMD EPYC, Intel Xeon).", "the whole cell's rough r²SCAN force constants, by finite differences, in our DFT code, 6 runs (172 atoms): 142 to 171 s each on one H100.", "r²SCAN force constants by finite differences, in our DFT code, 8 runs (172 atoms): 11 to 20 s each on one H200.", "rough r²SCAN relaxations of a search, in our DFT code, 104 runs (171 to 172 atoms): 150 to 5,586 s each on 4 vCPUs (AMD EPYC, Intel Xeon).", "single points in HSE06, DD-PBE0, HISS, with the search for lower states, in our DFT code, 2 runs (172 atoms): 842 to 2,342 s each on 16 vCPUs (AMD EPYC, Intel Xeon).", "HSE06 relaxation and single point, in our DFT code, 2 runs (172 atoms): 835 to 1,115 s each on 16 vCPUs (Intel Xeon).", "r²SCAN force constants by finite differences, in our DFT code, 2 runs (172 atoms): 336 to 464 s each on 8 vCPUs (AMD EPYC)."]}